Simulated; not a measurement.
{"formula": "Rb4NaCe3Se8", "space_group": "R-3m", "property": "plasma frequency and Fermi velocity", "method": {"name": "r²SCAN+rVV10", "program": "The DFT code and BoltzTraP2 26.3.1", "known_error": "In our tests on 28 metals, its plasma frequencies missed the measured ones by 13% in the median and were mostly too high, most of all in the magnets Fe and FeSn, at 1.7 and 2.6 times the measured."}, "notes": ["BoltzTraP2 interpolated the bands from 146 irreducible k-points. The sums over the Fermi surface are at 300 K, without spin–orbit coupling. The plasma frequency is Drude's, unscreened. All electrons are taken to have one mean free path λ, which isn't calculated. Correlations that make electrons heavier are left out.", "These are the figures of the magnetic order that is given, and can change much with that order.", "Where Ce's 4f states lie at the Fermi level, their correlation can make the real velocity and plasma frequency far lower.", "The remaining notes are on the crystal's structure and ground state.", "r²SCAN leaves the 4f electron of trivalent Ce at the Fermi level, which can make an insulator a metal. A partly filled 4f shell has several states in r²SCAN, and a calculation can end in one that is up to 0.1 eV per atom above the lowest.", "r²SCAN+rVV10 can give a metal moments that are too large, or that the real one lacks, and can choose the wrong order."], "caution": "Some of these results are doubtful; see the notes after them.", "values": {"plasma_frequency_eV": 0.09, "rms_fermi_velocity_1e5_m_per_s": 0.08, "resistivity_times_mean_free_path_1e-16_ohm_m2": 587, "lowest_plasma_frequency_eV": 0.01, "highest_plasma_frequency_eV": 0.11, "resistivity_times_mean_free_path_along_best_axis_1e-16_ohm_m2": 398, "resistivity_times_mean_free_path_along_worst_axis_1e-16_ohm_m2": null, "spin_polarisation_of_current_percent": 100}, "structure": {"cell": {"a": 8.646, "c": 23.474}, "sites": [["Rb", "3a", 0, 0, 0], ["Rb", "9e", 0.5, 0, 0], ["Na", "3b", 0, 0, 0.5], ["Ce", "9d", 0.5, 0, 0.5], ["Se", "6c", 0, 0, 0.2338], ["Se", "18h", 0.159, 0.841, 0.1011]], "relaxed_in": "r²SCAN+rVV10", "starting_structure": "a calculated one from the Alexandria database"}, "ground_state": {"method": "r²SCAN+rVV10", "program": "dft", "energy_above_hull_meV_per_atom": 16, "magnetic_order": "ferromagnetic", "kind_of_order_is_decided_in_this_method": false}, "notes_on_the_results": {"notes": ["The plasma frequency is 0.11 eV in the ab plane and 0.01 along c, with a root mean square of 0.09.", "The resistivity times λ is 398 × 10⁻¹⁶ Ω m² in the ab plane and 11000 along c, with a harmonic mean of 587. A product of over 999 isn't given as a value, since it is only rough, and the k-mesh's noise can make it far too low.", "The mean plasma frequency is 0.09 eV for the majority spin and 0.00 eV for the minority spin, which add in squares. In these sums the two spins have 1.44 and 0.00 states per eV and atom. With one relaxation time, the current's spin polarisation is 100%, in favour of the majority spin.", "A plasma frequency under 0.2 eV may be mostly the k-mesh's noise.", "The remaining notes are on the crystal's structure and ground state.", "The magnetic order is undecided, since the lowest states are too close to rank with confidence.", "The ground state's Fermi level lies less than 0.1 eV above a gap of about 0.7 eV, with 1 electron between them for every 16 atoms, and less than 0.1 eV below a gap of about 0.4 eV, with 2 holes between them for every 16 atoms."]}, "run_times": {"this_property": ["r²SCAN+rVV10 single point with band energies, 5 runs (16 atoms, 8×8×8 k-mesh, spin-polarised): from 4.4 min (bands at 49 k-points) to 9.8 min (bands at 146 k-points) on 16 vCPUs (Intel Xeon), summing to 36 min.", "BoltzTraP2, band interpolation and Boltzmann transport, 3 runs (16 atoms, 6 bands): from 2 s (28 irreducible k-points) to 2 s (146 irreducible k-points) on 4 vCPUs, summing to 6 s.", "Together these used 9.5 vCPU-hours."]}}